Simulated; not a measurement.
{"guest": "N", "face": "Ti(0001)", "about": "N on the face and between the atoms under it. That bears on whether it gathers at the face of a growing film of Ti, or is buried in it.", "coverage": "1 N atom in the cell, or 1.9 on each nm²", "method": "Plane-wave PAW DFT in VASP 6.6.1, with its usual datasets at 450 eV. rev-vdW-DF2 made the structures, from the proposals of the learned potential PET-MAD. RPBE, BEEF-vdW and r²SCAN+rVV10 are single points on those, with all lengths scaled to each one's own lattice. The face is an ideal one, in a small cell with no other defect, and energies are electronic unless they say otherwise. The slab is Ti42, 11.5 Å thick with its lowest 14 atoms held, in a cell of 0.51 nm² by 25 Å. Its k-mesh is 3×3 for structures and 5×5 for energies, which are extrapolated from a Gaussian smearing of 0.2 eV, and have a dipole correction. The slab's runs have no spin, and each state was tested for a magnet from one start in rev-vdW-DF2. Against rev-vdW-DF2's, lengths are +1.8% in RPBE, +0.7% in BEEF-vdW, +0.6% in r²SCAN+rVV10. A depth is measured from the surface that a ball of radius 4 Å traces as it rolls over the film's nuclei. An atom is on the face where that is negative, shallow down to 2.15 Å, and deep from there to 4.3 Å.", "search": "PET-MAD relaxed 88 starts of the atom, on the face and under it, and found 9 minima that leave the other atoms on their sites. DFT relaxed the lowest few of each zone. A zone's state is the lowest that ended there. Any structure in which whole planes of the film had slid was set aside, even if lower, since these values are for the unfaulted film. PET-MAD then tried 17 bands between near minima, and 48 pushes of the atom. A top is the highest saddle that DFT converged on the lowest route that was found between two states, and was followed down on both sides. A route may begin at any site on the face whose depth is less than −0.8 Å, since moves along the face are taken to be easier. A lower state or route may exist, and a hop this near the face needn't have the bulk's barrier.", "known_errors": ["Our check against measurements, mostly quoted ones, had only lone atoms in pure metals, with no halogen and only two on a lattice site. It added the interstitials' zero-point energies. For the deepest H's energy against the enthalpy of solution in the bulk, in 14 cases (H), rev-vdW-DF2 was off by a mean 0.11 eV (24% of their mean size), and by 21% in the changes between them, which met our mark. The first figure is 42% in RPBE, 52% in BEEF-vdW and 23% in r²SCAN+rVV10. For the face's state against the deepest, beside the enthalpy of segregation, in 15 cases (C, S, Si and H), rev-vdW-DF2 was off by a mean 0.29 eV (23% of their mean size), and by 56% in the changes between them, which missed our mark. The first figure is 25% in RPBE, 25% in BEEF-vdW and 30% in r²SCAN+rVV10. Those on a lattice site were off by 0.70 eV (50%) and 0.75 eV (79%), against measurements that we had marked beforehand as weak.", "For the barriers against measured ones, most of which are of diffusion in the bulk and were set beside the inner hop's, in 15 cases (C, H, N and O), rev-vdW-DF2 was off by a mean 0.24 eV (18% of their mean size), and by 34% in the changes between them, which missed our mark. The first figure is 17% in RPBE, 19% in BEEF-vdW and 19% in r²SCAN+rVV10.", "In random samples, the differences between a case's states and tops moved by a mean 0.01 eV (1% of their mean size) and at most 0.10 eV, in 174 cases, with two more k-points each way in rev-vdW-DF2. Lone atoms' formation energies then moved by a mean 0.01 eV (1% of their mean size) and at most 0.14 eV, in 171 cases. The Bader charges' grid wasn't tested.", "Our DFT code, a second code with its own datasets, differed on the energies between states and tops by a mean 0.02 eV (1% of their mean size) and at most 0.14 eV, in 122 cases, and in r²SCAN+rVV10 by a mean 0.02 eV (1% of their mean size) and at most 0.15 eV, in 122 cases. It didn't repeat the formation energies.", "On lattice sites, a larger slab moved those differences in rev-vdW-DF2 by a mean 0.11 eV (13% of their mean size) and at most 0.53 eV, in 18 cases, and the formation energies by a mean 0.09 eV (5% of their mean size) and at most 0.59 eV, in 20 cases.", "Between the atoms, a larger slab moved those differences in rev-vdW-DF2 by a mean 0.08 eV (4% of their mean size) and at most 0.37 eV, in 9 cases, and the formation energies by a mean 0.05 eV (4% of their mean size) and at most 0.20 eV, in 9 cases.", "With three times the starts, on the same potential, 1 of 119 states and 1 of 15 tops were new or over 0.05 eV lower."], "states": {"on the face": {"formation_energy_eV": {"from": "NH3 less 3/2 H2, in the gas", "rev-vdW-DF2": -2.26, "RPBE": -1.65, "BEEF-vdW": -1.96, "r²SCAN+rVV10": -2.41, "range": "0.76 eV, 37% of their mean size", "signs": "agree"}, "in_rev-vdW-DF2": {"depth_Å": -0.58, "height_over_the_clean_face's_outermost_atoms_Å": 0.27, "nearest_neighbours_Å": {"Ti": [1.96, 1.98, 2.03, 2.14, 2.23]}, "bader_charge_e": -1.67, "largest_move_of_a_film_atom_Å": 0.72, "strain_energy_of_the_film_without_its_guests_on_the_structures_mesh_eV": 0.83, "wavenumbers_cm-1": "325 440 586", "it_and_its_neighbours_Å": "N 0.00 0.00 0.27; Ti 1.82 0.74 0.41; Ti -1.92 -0.37 -0.02; Ti 0.58 -1.95 0.28; Ti -0.64 2.00 -0.14; Ti 0.28 -0.37 -1.91"}}, "shallow": {"formation_energy_eV": {"from": "NH3 less 3/2 H2, in the gas", "rev-vdW-DF2": -2.77, "RPBE": -2.13, "BEEF-vdW": -2.38, "r²SCAN+rVV10": -2.93, "range": "0.80 eV, 31% of their mean size", "signs": "agree"}, "energy_over_that_on_the_face_eV": {"rev-vdW-DF2": -0.51, "RPBE": -0.47, "BEEF-vdW": -0.42, "r²SCAN+rVV10": -0.52, "range": "0.10 eV, 21% of their mean size", "signs": "agree"}, "in_rev-vdW-DF2": {"depth_Å": 0.83, "height_over_the_clean_face's_outermost_atoms_Å": -1.0, "nearest_neighbours_Å": {"Ti": [2.03, 2.03, 2.03, 2.03, 2.03, 2.03]}, "bader_charge_e": -1.88, "largest_move_of_a_film_atom_Å": 0.19, "strain_energy_of_the_film_without_its_guests_on_the_structures_mesh_eV": 0.18, "wavenumbers_cm-1": "563 565 570", "it_and_its_neighbours_Å": "N 0.00 0.00 -1.00; Ti -0.54 1.56 0.18; Ti 1.62 -0.31 0.18; Ti -1.08 -1.24 0.19; Ti 0.55 -1.57 -2.17; Ti 1.08 1.26 -2.17; Ti -1.64 0.31 -2.17"}}, "deep": {"formation_energy_eV": {"from": "NH3 less 3/2 H2, in the gas", "rev-vdW-DF2": -3.29, "RPBE": -2.63, "BEEF-vdW": -2.9, "r²SCAN+rVV10": -3.48, "range": "0.85 eV, 28% of their mean size", "signs": "agree"}, "energy_over_that_on_the_face_eV": {"rev-vdW-DF2": -1.03, "RPBE": -0.98, "BEEF-vdW": -0.93, "r²SCAN+rVV10": -1.07, "range": "0.14 eV, 14% of their mean size", "signs": "agree"}, "in_rev-vdW-DF2": {"depth_Å": 3.04, "height_over_the_clean_face's_outermost_atoms_Å": -3.34, "nearest_neighbours_Å": {"Ti": [2.06, 2.06, 2.06, 2.07, 2.07, 2.07]}, "bader_charge_e": -1.83, "largest_move_of_a_film_atom_Å": 0.1, "strain_energy_of_the_film_without_its_guests_on_the_structures_mesh_eV": 0.07, "wavenumbers_cm-1": "529 532 555", "it_and_its_neighbours_Å": "N 0.00 0.00 -3.34; Ti 1.65 -0.32 -4.53; Ti -0.55 1.59 -4.53; Ti -1.10 -1.27 -4.53; Ti 0.54 -1.57 -2.11; Ti 1.09 1.25 -2.11; Ti -1.63 0.32 -2.11"}}}, "barriers": {"rates": "By transition-state theory for one atom, at kT/h over the highest in free energy of the top and the two states, with no tunnelling or count of equivalent paths. Only that atom vibrates, harmonically and as in rev-vdW-DF2, with modes under 50 cm⁻¹ raised to that. At a top it has the two modes across its own motion.", "°C": [200, 300, 400], "from the face to the shallow state": {"route": "PET-MAD's route has 1 saddle.", "inward": {"barrier_eV": {"rev-vdW-DF2": 0.61, "RPBE": 0.71, "BEEF-vdW": 0.66, "r²SCAN+rVV10": 0.67, "range": "0.10 eV, 15% of their mean size"}, "rev-vdW-DF2_zero_point_change_to_the_top_eV": -0.02, "rev-vdW-DF2_prefactor_at_300_°C_per_s": "7.1e+12", "log10_rate_constant_per_s": {"rev-vdW-DF2": [6.5, 7.7, 8.5], "RPBE": [5.5, 6.8, 7.7], "BEEF-vdW": [6.1, 7.3, 8.1], "r²SCAN+rVV10": [6.0, 7.2, 8.1], "range": [1.0, 0.9, 0.8]}}, "outward": {"barrier_eV": {"rev-vdW-DF2": 1.12, "RPBE": 1.18, "BEEF-vdW": 1.08, "r²SCAN+rVV10": 1.19, "range": "0.11 eV, 10% of their mean size"}, "rev-vdW-DF2_zero_point_change_to_the_top_eV": -0.05, "rev-vdW-DF2_prefactor_at_300_°C_per_s": "1.1e+13", "log10_rate_constant_per_s": {"rev-vdW-DF2": [1.5, 3.6, 5.0], "RPBE": [0.8, 3.0, 4.5], "BEEF-vdW": [2.0, 3.9, 5.3], "r²SCAN+rVV10": [0.8, 3.0, 4.5], "range": [1.2, 0.9, 0.8]}}, "top_in_rev-vdW-DF2": {"depth_Å": -0.08, "height_over_the_clean_face's_outermost_atoms_Å": -0.39, "nearest_neighbours_Å": {"Ti": [1.98, 2.0, 2.09, 2.16, 2.26]}, "bader_charge_e": -1.7, "largest_move_of_a_film_atom_Å": 0.54, "strain_energy_of_the_film_without_its_guests_on_the_structures_mesh_eV": 0.81, "wavenumbers_cm-1": "424 538", "it_and_its_neighbours_Å": "N 0.00 0.00 -0.39; Ti -0.50 -1.83 0.16; Ti 0.39 1.94 -0.11; Ti 2.00 -0.43 0.01; Ti -1.00 0.11 -2.30; Ti -2.17 0.50 -0.04"}, "minima_on_its_two_sides_in_rev-vdW-DF2": {"outer": {"is": "on the face", "depth_Å": -0.64, "eV_against_the_top_on_the_structures_mesh": -0.59}, "inner": {"is": "shallow", "depth_Å": 0.85, "eV_against_the_top_on_the_structures_mesh": -1.12}}}, "from the shallow state to the deep state": {"route": "PET-MAD's route has 2 saddles, of which DFT tried the highest 2. DFT tried the tops of 2 routes.", "inward": {"barrier_eV": {"rev-vdW-DF2": 1.59, "RPBE": 1.75, "BEEF-vdW": 1.63, "r²SCAN+rVV10": 1.82, "range": "0.23 eV, 14% of their mean size"}, "rev-vdW-DF2_zero_point_change_to_the_top_eV": -0.04, "rev-vdW-DF2_prefactor_at_300_°C_per_s": "1.0e+13", "log10_rate_constant_per_s": {"rev-vdW-DF2": [-3.6, -0.7, 1.4], "RPBE": [-5.2, -2.0, 0.3], "BEEF-vdW": [-4.0, -1.0, 1.1], "r²SCAN+rVV10": [-6.0, -2.6, -0.2], "range": [2.4, 1.9, 1.6]}}, "outward": {"barrier_eV": {"rev-vdW-DF2": 2.12, "RPBE": 2.25, "BEEF-vdW": 2.14, "r²SCAN+rVV10": 2.37, "range": "0.25 eV, 11% of their mean size"}, "rev-vdW-DF2_zero_point_change_to_the_top_eV": -0.04, "rev-vdW-DF2_prefactor_at_300_°C_per_s": "9.4e+12", "log10_rate_constant_per_s": {"rev-vdW-DF2": [-9.2, -5.3, -2.6], "RPBE": [-10.7, -6.5, -3.6], "BEEF-vdW": [-9.5, -5.5, -2.8], "r²SCAN+rVV10": [-11.9, -7.5, -4.4], "range": [2.7, 2.2, 1.8]}}, "top_in_rev-vdW-DF2": {"depth_Å": 1.51, "height_over_the_clean_face's_outermost_atoms_Å": -1.68, "nearest_neighbours_Å": {"Ti": [1.96, 1.99, 2.05, 2.19, 2.28]}, "bader_charge_e": -1.69, "largest_move_of_a_film_atom_Å": 0.55, "strain_energy_of_the_film_without_its_guests_on_the_structures_mesh_eV": 1.24, "wavenumbers_cm-1": "427 611", "it_and_its_neighbours_Å": "N 0.00 0.00 -1.68; Ti 0.43 1.83 -2.23; Ti -0.46 -1.92 -1.98; Ti 0.87 -0.19 0.17; Ti -2.04 0.30 -2.40; Ti 2.17 -0.56 -2.12"}, "minima_on_its_two_sides_in_rev-vdW-DF2": {"outer": {"is": "shallow", "depth_Å": 0.83, "eV_against_the_top_on_the_structures_mesh": -1.6}, "inner": {"is": "shallow", "depth_Å": 1.96, "eV_against_the_top_on_the_structures_mesh": -0.62}}}}, "doubts": ["Some of these results are doubtful; see the notes after them."], "notes_on_the_results": {"doubts": ["The clean slab is 0.02 eV lower with spin in rev-vdW-DF2, with a moment of 5.1 μB. Every method's energy includes that gain, and the structure wasn't relaxed with it."]}, "run_times": ["rev-vdW-DF2 single points on a crystal at several volumes in VASP (2 atoms): 539 s on 16 vCPUs (AMD EPYC).", "RPBE single points on a crystal at several volumes in VASP (2 atoms): 63 s on 16 vCPUs (AMD EPYC).", "BEEF-vdW single points on a crystal at several volumes in VASP (2 atoms): 542 s on 16 vCPUs (AMD EPYC).", "r²SCAN+rVV10 single points on a crystal at several volumes in VASP (2 atoms): 160 s on 16 vCPUs (AMD EPYC).", "a search with the learned potential PET-MAD, 6 runs (42 to 43 atoms): 2 to 1,124 s each on 16 vCPUs (AMD EPYC, Intel Xeon).", "rev-vdW-DF2 relaxation of a slab in VASP, with the learned potential PET-MAD choosing the steps, 7 runs (42 to 43 atoms): 1,427 to 2,818 s each on 16 vCPUs (AMD EPYC, Intel Xeon).", "rev-vdW-DF2 single point on a slab in VASP, with Bader's charges by critic2, 7 runs (42 to 43 atoms): 1,037 to 3,262 s each on 16 vCPUs (AMD EPYC, Intel Xeon).", "RPBE, BEEF-vdW and r²SCAN+rVV10 single points on a slab in VASP, 6 runs (42 to 43 atoms): 4,155 to 7,470 s each on 16 vCPUs (AMD EPYC, Intel Xeon).", "rev-vdW-DF2 test for spin in VASP (42 atoms): 10,992 s on 16 vCPUs (AMD EPYC).", "rev-vdW-DF2 test for spin, force constants of a guest, and single point without it in VASP, 5 runs (43 atoms): 9,856 to 14,593 s each on 16 vCPUs (AMD EPYC, Intel Xeon).", "rev-vdW-DF2 search for a saddle in VASP, with the learned potential PET-MAD choosing the steps, 4 runs (43 atoms): 2,576 to 4,608 s each on 16 vCPUs (AMD EPYC, Intel Xeon).", "rev-vdW-DF2 relaxations from a saddle's two sides in VASP, with the learned potential PET-MAD choosing the steps, 2 runs (43 atoms): 3,638 to 5,699 s each on 16 vCPUs (AMD EPYC, Intel Xeon).", "rev-vdW-DF2 relaxation of a molecule, and its single points in four functionals, in VASP, 2 runs (2 to 4 atoms): 132 to 197 s each on 16 vCPUs (AMD EPYC, Intel Xeon)."]}